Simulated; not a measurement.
{"formula": "SrAl2Sb2O7", "space_group": "R32", "property": "point defect", "of": {"defect": "Sb on Al's site"}, "method": {"name": "r²SCAN supercell at one k-point, searched from several starting structures in PBEsol, corrected for its size, and set against HSE06's band edges", "program": "VASP 6.6.1, with our DFT code for the band edges and the permittivity, and pydefect 0.10.1 for the correction"}, "notes": ["Charges from +2 to 0 were calculated, in a supercell of 48 atoms whose images lie 9.9 Å apart. There, at one mean-value k-point, away from Γ, VASP relaxed nine defect structures with PBEsol, and then, with r²SCAN, the best at each charge that the defect held. A relaxation stops, often at its first step in the second functional, once it is predicted to gain under 4 meV more in the first or 8 meV in the second, and that gain is counted. One that runs out of steps may have up to 50 meV left. The size correction (after Kumagai and Oba) uses a static permittivity of 6.0 to 8.8 by axis.", "The remaining notes are on the crystal's structure and ground state.", "The gap in r²SCAN is typically 20 to 30% too narrow, by our tests."], "caution": "Some of these results are doubtful; see the notes after them.", "structure": {"cell": {"a": 5.36, "c": 23.355}, "sites": [["Sr", "3a", 0, 0, 0], ["Al", "6c", 0, 0, 0.4263], ["Sb", "6c", 0, 0, 0.2214], ["O", "3b", 0, 0, 0.5], ["O", "18f", -0.0002, 0.613, 0.0672]], "relaxed_in": "r²SCAN", "starting_structure": "a calculated one, made by putting other elements into a structure from the Materials Project or the Crystallography Open Database and relaxing it with the learned potential PET-OMat"}, "values": {"host_band_gap_eV": 4.38, "stable_charges": [2, 1, 0], "further_charges_may_be_stable": true, "transition_levels": [{"charges": "+2/+1", "above_valence_band_eV": 0.99, "below_conduction_band_eV": 3.38}, {"charges": "+1/0", "above_valence_band_eV": 1.44, "below_conduction_band_eV": 2.93}], "formation_energy_with_fermi_level_at_valence_band_top_eV": {"+2": -1.24, "+1": -0.24, "0": 1.2}, "formation_energy_with_fermi_level_in_mid_gap_eV": 1.2, "growth_for_these_energies": {"favours_the_defect": "most", "chemical_potentials_from_elements_at_0_K_eV": {"Sb": -0.12, "Al": -4.8}, "in_equilibrium_with": ["the phases into which the crystal would decompose, in its place", "solid AlSbO₃ from Alexandria", "solid SrAl₁₂O₁₉ from the Materials Project", "solid SrSb₂O₄ (structure by analogy)"]}, "unpaired_electrons": {"+2": 0, "+1": 1, "0": 0}, "capture_of_a_carrier": {"charge_before": 1, "captures": "electron", "zero_phonon_line_eV": 2.93, "relaxation_energy_eV": 1.13, "mean_phonon_energy_meV": 62, "huang_rhys_factor": 18.2, "classical_barrier_to_nonradiative_capture_eV": 0.73, "emission_peak_if_radiative_eV": 1.81, "emission_width_at_300_K_eV": 0.68}}, "ground_state": {"method": "r²SCAN", "program": "our DFT code", "energy_above_hull_meV_per_atom": 25, "magnetic_order": "none"}, "notes_on_the_results": {"notes": ["Aligned by the mean electrostatic potential, HSE06's valence-band top lies 0.45 eV below r²SCAN's, and its conduction-band bottom 0.22 eV above r²SCAN's, whose gap is 3.71 eV with the supercell's settings. These values leave out spin–orbit coupling, which hardly changes the ground state's gap. Unless it is said below, a deep level stays put while those edges move, so its depth changes by that edge's shift.", "At a charge of +2, it has 4 O at 1.84 to 1.88 Å, where Al had 4 O at 1.72 to 1.77 Å. At a charge of +1, with one unpaired electron and 86% of the atoms' spin on one Sb and three O, it has 4 O at 1.93 to 2.00 Å, where Al had 4 O at 1.72 to 1.77 Å, and lies 0.5 Å off the site. At a charge of 0, it has 4 O at 1.98 to 2.13 Å, where Al had 4 O at 1.72 to 1.77 Å, and lies 0.7 Å off the site.", "These energies put the crystal 25 meV per atom above its competing phases of other formulas, which is within the functional's error, so it is taken as level with them, which narrows the chemical potentials' range or fixes them.", "At a charge of +1 the defect can capture an electron from the conduction-band bottom, which frees 2.93 eV. The atoms then move, by 3.5 amu^½ Å in mass-weighted distance, and give 1.13 eV to phonons, so the emission peaks at 1.81 eV. Of that relaxation, 0.36 eV is the correction for the cell's size, mostly for the ions' polarisation beyond it. The motion and its forces are only those within the cell. By the forces that set off that motion, the phonons' mean energy is 62 meV, and so the Huang–Rhys factor is 18. That makes the band 0.62 eV wide at half its height in the cold, and 0.68 eV at 300 K. The two states' parabolas cross 0.73 eV up, which is the classical barrier to capture without light. Any error in HSE06's gap passes into these energies. Stiff modes rule the phonons' mean energy, so the Huang–Rhys factor is a lower bound. The electron is taken from its band's edge, though by this method it first traps itself in this crystal, by 0.32 eV, which would lower the zero-phonon line by as much. In our tests in GaN, this method's emission peaks were 0.15 to 0.9 eV too low.", "No run was made at a negative charge, since the search stops where PBEsol shows no level of the defect's own for more electrons, so such a state isn't ruled out.", "O₂ is taken as no richer than at 1000 K and 1 bar, and all else is at 0 K. With the Fermi level less than 0.62 eV above the valence-band top its energy is below zero, so it would form until it had pushed the Fermi level back.", "The size correction reaches 1.5 eV, so the energy at a charge of +2 is less sure. Only the nearest neighbours are listed, so longer bonds may be left out. HSE06 often makes so wide a gap too narrow, by a few tenths of an eV or, in the widest, by over 2 eV, so levels may lie further from one edge or both than is given, and one just inside the true gap may be missed. The edges' error also passes into the formation energies of charged states, and of those with a shallow or localised carrier."], "on_the_method": {"known_error": "This sort of defect wasn't checked systematically, but donors' levels deeper than 0.1 eV were 0.4 eV from measured ones on average, and anion vacancies' 0.6 eV; formation energies were 0.5 eV off for Schottky and Frenkel pairs, nearly all in halides, and a like calculation of neutral oxygen vacancies was 0.8 eV off."}}, "run_times": {"this_property": ["Our DFT code, r²SCAN single point (12 atoms, 49 k-points): 4 s on 4 vCPUs (AMD EPYC).", "Our DFT code, HSE06 single point (12 atoms, 36 k-points): 21 s on 16 vCPUs (AMD EPYC).", "Our DFT code, r²SCAN single point with band energies (12 atoms, 108 k-points, bands at 4 k-points): 11 s on 4 vCPUs (AMD EPYC).", "Our DFT code, r²SCAN DFPT Γ-point phonons, permittivity and Born charges with their ground state (12 atoms, 49 k-points, further k-points of its own for the field's response): 29 s on 16 vCPUs (AMD EPYC).", "pydefect, finite-size charge corrections, 8 runs: 2 to 4 s each on 4 vCPUs, summing to 19 s.", "Its runs, timed or not, include those on the perfect crystal, and any on an element, but not those behind its hull of competing phases."]}}